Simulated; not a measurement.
{"formula": "NaV3(PO4)3", "space_group": "Ima2", "property": "magnetic ordering temperature, exchange couplings and magnons", "method": {"name": "r²SCAN+U (U = 1 eV on V) fit to collinear orders' energies, with a classical Monte Carlo", "program": "The DFT code and UppASD 6.0.2", "known_error": "On oxides and fluorides with a U it was mostly too low, and came within a quarter of the measured ordering temperature for 7 of 9 in our first test but only 1 of 11 in a second, where it gave 0.1 to 2 times the measured one, and it was far too high for a ferromagnetic iodide."}, "notes": ["These values belong to the calculated collinear order, which may well not be the real one, and another order would have others.", "The couplings are from the energies of collinear orders, with the relaxed crystal held. 22 runs were made, in cells of up to 76 atoms. The k-meshes have 45 to 96 points.", "The Curie–Weiss temperature is much rougher than an ordering temperature, and can have the wrong sign where couplings compete.", "A coupling's neighbours are the number of such pairs that an atom of its first site has, on average.", "With a U the couplings and magnons may still be too strong. Classical spins order too low, which can hide that in the temperature.", "An element's sites are numbered as they come in the structure.", "The remaining notes are on the crystal's structure and ground state.", "In our tests on oxides, the gap in r²SCAN with a U missed measured ones by 0.5 eV on average, and was about as often too wide as too narrow.", "r²SCAN+U can choose the wrong magnetic order, or give one to a crystal that really has none.", "With a U, an order of the d orbitals can distort a crystal far more than it really does."], "structure": {"cell": {"a": 13.248, "b": 6.438, "c": 10.543}, "sites": [["Na", "4b", 0.25, 0.1025, 0], ["V", "4a", 0, 0, 0.4838], ["V", "8c", 0.1336, 0.7455, 0.7314], ["P", "4b", 0.25, 0.5814, 0.9818], ["P", "8c", 0.0726, 0.2473, 0.7342], ["O", "4b", 0.25, 0.7227, 0.8604], ["O", "4b", 0.25, 0.736, 0.0957], ["O", "8c", 0.0048, 0.7097, 0.8443], ["O", "8c", 0.0081, 0.707, 0.1251], ["O", "8c", 0.1353, 0.0586, 0.7644], ["O", "8c", 0.135, 0.0649, 0.1973], ["O", "8c", 0.1553, 0.0512, 0.4834]], "relaxed_in": "r²SCAN+U (U = 1 eV on V)", "starting_structure": "a measured one from the Crystallography Open Database"}, "values": {"neel_temperature_K": null, "mean_field_temperature_K": null, "curie_weiss_temperature_K": 96, "model_keeps_the_order": null, "magnon_bandwidth_meV": null, "mean_spins_with_what_they_induce_μB": {"V1": 2.1, "V2": 2.5}, "chief_couplings": [{"pair": "V2–V2", "distance_Å": 3.08, "neighbours": 1, "spins": "opposed", "J_meV": -14.9}, {"pair": "V2–V2", "distance_Å": 4.82, "neighbours": 1, "spins": "parallel", "J_meV": 12.5}, {"pair": "V1–V2", "distance_Å": 3.56, "neighbours": 2, "spins": "parallel", "J_meV": 20.7}, {"pair": "V1–V2", "distance_Å": 3.56, "neighbours": 2, "spins": "opposed", "J_meV": 3.6}, {"pair": "V1–V2", "distance_Å": 5.75, "neighbours": 2, "spins": "opposed", "J_meV": -1.5}, {"pair": "V1–V1", "distance_Å": 6.18, "neighbours": 4, "spins": "opposed", "J_meV": -1.6}]}, "ground_state": {"method": "r²SCAN+U", "program": "dft", "energy_above_hull_meV_per_atom": 0, "magnetic_order": "antiferromagnetic"}, "notes_on_the_results": {"notes": ["They are fitted to E = −Σ J e·e over pairs of unit vectors, so a positive J favours parallel spins. There are 16 couplings, out to 7.1 Å, which take in those of longer bonds. Of the couplings, 10 are too small to tell from none, and taken as none. The fit has no separate term for one bond within that reach, at 7.12 Å, so its coupling is either missing or taken in by others. The fit misses the energies by 1.6 meV per spin, where those energies span 45 meV per spin. With only 7 of the couplings it misses by 2.1, so the others may be standing in for something else, and the results are rough. In this method it is a metal, whose couplings can reach much further than these cells show, so the fit is rougher than an insulator's.", "All of one atom's couplings add up to: V1 +43.7, V2 +46.0 meV. In such a sum each counts as positive where it favours this order. In the model, parallel spins lie 9.3 meV per spin above this order, with the structure held.", "Cooled in UppASD, the model ends in another collinear order, 2.7 meV per spin below this order. That gain is 10.5% of the cooled state's energy. In that state the V1–V2 pairs at 3.56 Å that are opposed in this order have a mean cosine of +1.00, and the V1–V1 pairs at 6.18 Å that are opposed in this order have a mean cosine of +1.00. The gain is under twice what the fit misses its own energies by, so it doesn't show which state is really lower.", "In a classical Monte Carlo (UppASD) the cooled state orders at 64 K, against 196 K in mean field. Since that state isn't the collinear order that was calculated, neither of its temperatures is given as a value.", "With the same couplings, quantum spins that all had one S would have mean-field and Curie–Weiss temperatures (S + 1)/S times as large as these classical ones. But the model's moments differ in size, and if the real spins do too, no such factor holds.", "The remaining notes are on the crystal's structure and ground state.", "The crystal's relaxation began in space group Imma with 38 atoms in the primitive cell, and didn't keep that symmetry.", "Against the structure on which the magnetic orders were first compared, the lowest one's relaxation shifts atoms by up to 0.18 Å."]}, "run_times": {"this_property": ["r²SCAN+U single point, 22 runs (spin-polarised): from 39 s (38 atoms, 96 k-points) to 5.2 min (76 atoms, 45 k-points) on 16 vCPUs (AMD EPYC), summing to 39 min.", "UppASD, classical Heisenberg Monte Carlo temperature scan with the model's ground state (6 spins and 20 couplings per cell, supercells of some thousands of spins): 26 s on 16 vCPUs (AMD EPYC).", "Together these used 11 vCPU-hours."]}}